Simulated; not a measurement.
{"formula": "Na", "space_group": "Im-3m", "property": "the elastic constants, and the bulk, shear and Young's moduli", "method": {"name": "small strains, starting from the crystal as relaxed in AM05", "program": "VASP 6.6.1", "run_in": "AM05", "as_run": ["VASP strained the relaxed crystal, in AM05."], "in_general": "The cell is strained slightly along each independent direction, its atoms are relaxed, and the elastic constants are read from the stresses, in the ground state's own method and magnetic order. The moduli are Hill's means for a dense polycrystal at 0 K. They say how a perfect crystal gives at first, and nothing of when it yields or breaks. Our DFT code, VASP or ABINIT gives the forces and stresses, and our own scripts fit the constants to them. Outside our DFT code they also relax the atoms, and they correct VASP's stress for its cutoff."}, "notes": ["VASP strained the relaxed crystal, in AM05."], "caution": "Some of these results are doubtful; see the notes after them.", "structure": {"cell": {"a": 4.211}, "sites": [["Na", "2a", 0, 0, 0]], "relaxed_in": "AM05", "starting_structure": "a measured one from the Crystallography Open Database"}, "values": {"bulk_modulus_in_GPa": 7.4, "shear_modulus_in_GPa": 2.8, "Young's_modulus_in_GPa": 7.4}, "notes_on_the_results": {"notes": ["Elastic constants in GPa (atoms relaxed under strains of about 2%): C₁₁ = 8.4, C₁₂ = 6.9, C₄₄ = 6.2.", "A polycrystal, by Hill's mean: bulk modulus 7.4 GPa, shear modulus 2.8 GPa, Young's modulus 7.4 GPa, Poisson's ratio 0.33. The crystal is so anisotropic that the mean is only a rough guide, since Reuss's and Voigt's bounds put the shear modulus between 1.5 and 4.0 GPa."]}, "run_times": {"this_calculation": ["The learned potential PET-OMat, finite-difference Hessian to precondition DFT's relaxation, 2 runs (1 atom): 1 s each on 4 vCPUs (Intel Xeon).", "VASP, AM05 relaxation in a fixed cell for the elastic constants, 2 runs (1 atom, 22×22×22 k-mesh, 1 step): 71 s each on 4 vCPUs (AMD EPYC).", "Together these used 9.6 vCPU-minutes."]}}